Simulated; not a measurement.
{"formula": "AlSb", "space_group": "F-43m", "property": "the elastic constants, and the bulk, shear and Young's moduli", "method": {"name": "small strains, starting from the crystal as relaxed in r²SCAN", "program": "VASP 6.6.1", "run_in": "r²SCAN", "as_run": ["VASP strained the relaxed crystal, in r²SCAN."], "in_general": "The cell is strained slightly along each independent direction, its atoms are relaxed, and the elastic constants are read from the stresses, in the ground state's own method and magnetic order. The moduli are Hill's means for a dense polycrystal at 0 K. They say how a perfect crystal gives at first, and nothing of when it yields or breaks. Our DFT code, VASP or ABINIT gives the forces and stresses, and our own scripts fit the constants to them. Outside our DFT code they also relax the atoms, and they correct VASP's stress for its cutoff."}, "notes": ["VASP strained the relaxed crystal, in r²SCAN."], "structure": {"cell": {"a": 6.177}, "sites": [["Al", "4a", 0, 0, 0], ["Sb", "4c", 0.25, 0.25, 0.25]], "relaxed_in": "r²SCAN", "starting_structure": "a measured one from the Crystallography Open Database"}, "values": {"bulk_modulus_in_GPa": 56, "shear_modulus_in_GPa": 33, "Young's_modulus_in_GPa": 82}, "notes_on_the_results": {"notes": ["Elastic constants in GPa (atoms relaxed under strains of about 1%): C₁₁ = 86.1, C₁₂ = 40.2, C₄₄ = 41.4.", "A polycrystal, by Hill's mean: bulk modulus 55.5 GPa, shear modulus 32.7 GPa, Young's modulus 81.9 GPa, Poisson's ratio 0.25."]}, "run_times": {"this_calculation": ["The learned potential PET-OMat, finite-difference Hessian to precondition DFT's relaxation, 2 runs (2 atoms): 11 s each on 4 vCPUs (AMD EPYC).", "VASP, r²SCAN relaxation in a fixed cell for the elastic constants, 2 runs (2 atoms, 7×7×7 k-mesh, 2 steps): 72 to 73 s each on 4 vCPUs (AMD EPYC).", "Together these used 11 vCPU-minutes."]}}